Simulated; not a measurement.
{"formula": "Y4AgSeS2", "space_group": "P2/m", "property": "optical response and colour of a metal", "method": {"name": "r²SCAN", "program": "dft", "known_error": "In our tests on 21 metals, its reflectance near 633 nm missed the measured one by 4 percentage points in the median, but by 19 to 28 in copper, TiN and AuAl₂, and in an earlier test by 38 in VN."}, "notes": ["The spectrum is that of independent particles, without local fields or spin–orbit coupling. The free electrons' damping isn't calculated, but taken as 0.1 eV. The transitions between bands are smeared by 0.1 eV, and their lifetimes, which would smooth peaks and dips, are left out.", "A reflectance is a flat surface's at normal incidence, and the colour is that of its mirror reflection in daylight. They and ε are means over polarisations. The film is free-standing and has that mean ε, and the sunlight is AM1.5G. The sphere is far smaller than the wavelength, and a value for a range is a mean over photon energy.", "The lowest plasmon is taken as the first energy at which ε₁ rises through zero with an ε₂ under 2, or under 5 if that zero is sharp. The strongest peak of energy loss can lie far higher. Over 8 eV ε₁ often grazes zero, so the plasmon can be many eV wide, and another zero could have counted. Its energy hasn't been tested against measurement."], "values": {"unscreened_plasma_energy_of_free_electrons_eV": 3.22, "least_unscreened_plasma_energy_over_polarisations_eV": 2.94, "polarisation_of_plasmon_and_onset": "in the direction in which the crystal conducts best", "lowest_plasmon_eV": 12.77, "interband_onset_eV": null, "reflectance_percent": {"450 nm": 37, "550 nm": 47, "633 nm": 49, "650 nm": 50}, "permittivity_at_633_nm": {"ε1": -2.7, "ε2": 12}, "interband_ε2": {"0.5 eV": 38, "0.75 eV": 28, "1 eV": 26, "1.25 eV": 22, "1.5 eV": 15, "2 eV": 11, "3 eV": 5.1, "5 eV": 4.8}, "plasmonic_quality_−ε1/ε2_at_633_nm": 0.23, "colour_CIELAB": {"L*": 74, "a*": -3, "b*": 11, "C*": 11}, "sunlight_absorbed_by_an_opaque_piece_percent": 47, "daylight_through_a_10_nm_film_percent": 43, "width_of_hyperbolic_range_eV": 0.0, "absorption_of_a_small_sphere_in_water_um2_per_um3": {"400 to 700 nm": 32, "700 to 1350 nm": 8.3}, "mean_interband_ε2_from_800_to_2500_nm": 25}, "structure": {"cell": {"a": 6.952, "b": 3.964, "c": 7.056, "beta": 108.8}, "sites": [["Ag", "1a", 0, 0, 0], ["Y", "2m", 0.245, 0, 0.7337], ["Y", "2n", 0.2567, 0.5, 0.2656], ["Se", "1e", 0.5, 0.5, 0], ["S", "1f", 0, 0.5, 0.5], ["S", "1g", 0.5, 0, 0.5]], "relaxed_in": "r²SCAN", "starting_structure": "a calculated one from the Alexandria database"}, "ground_state": {"method": "r²SCAN", "program": "dft", "energy_above_hull_meV_per_atom": 54, "magnetic_order": "none"}, "notes_on_the_results": {"notes": ["The free electrons' plasma energy is 3.22 eV (3.7 at 36° from a, 3.0 along b and 2.9 at 17° from c). The plasmon is given for light polarised in the direction in which the crystal conducts best. That polarisation's ε₁ first rises through zero at 2.90 eV, but with an ε₂ of 4.3 that is too damped to count as a plasmon. With such a loss a zero counts only if its width is under a fifth of its energy, and this one's width is 0.93 eV. The lowest zero that is sharp, or has little loss, is the plasmon at 12.77 eV.", "Up to 8 eV, the mean ε₂ of the transitions between bands has a local peak of 6.5 at 5.8 eV. For light polarised in the direction in which the crystal conducts best, the ε₂ of the transitions between bands is already over 1 at 0.3 eV, the lowest energy that is looked at, so no onset is given. A clear window, in which it stays under 1 just above the plasmon, is looked for only where the plasmon lies under 5 eV.", "At 633 nm, depending on the polarisation, the reflectance runs from 46 to 56%, a contrast of 10 points.", "Between 0.5 and 5 eV, a small sphere of it in water absorbs with its most prominent peak at 3.68 eV, where its cross-section for each volume is 44 μm² per μm³ and ε is 0.24 + 4.2i for the polarisation that absorbs most. The sphere's plasmon needs ε₁ near −3.5 and a small ε₂.", "From 0.64 eV to 1.30 eV, ε₁ is negative for one polarisation and positive for another, and that is the widest of several such stretches. But to count as hyperbolic it has to be larger in size than ε₂ in both, and no such range is 0.05 eV wide. Within that stretch it comes nearest at 0.88 eV, where ε is −11 + 20i at 45° from a and 12 + 25i at 26° from c."]}, "run_times": {"this_property": ["r²SCAN single point with independent-particle optics (8 atoms, 336 k-points, 168-point k-mesh for the optics, 119 bands, k·p interpolation between the k-points): 87 s on 4 vCPUs (AMD EPYC)."]}}